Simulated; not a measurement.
{"formula": "Co21Al2B6", "space_group": "Fm-3m", "property": "magnetic ground state among collinear orders", "method": {"name": "r²SCAN", "program": "dft", "known_error": "On metals of V to Ni other than oxides and halides in our tests, it told rightly whether a magnet has a net moment or is an antiferromagnet in 82 of 96, made strong magnets' net moments 14% too large on average, and gave moments to 13 of 22 that have no magnetic order. Its competing phases and elements may have used any of our builds. Put on one zero, their energies agreed within 0.13 meV per atom in nine of ten, but about one magnetic run in fifty ended in another state."}, "notes": ["The moments are spins alone, and a site's is that within a sphere whose radius is about 0.4 of its atom's shortest bond.", "A label such as Co1 counts that element's sites, in the structure's order.", "Moments that are too large can reverse the polarisation's sign, as they do in iron.", "r²SCAN puts the magnetic metals Cr, Fe and Co too low in energy beside many of their compounds, so one that has been made can seem unstable, most of all where that element is among its competing phases.", "In our tests r²SCAN made most magnetic metals' net moments too large, a few by over half. A weak moment can be several times too large, and even a large one may not be real."], "caution": "Some of these results are doubtful; see the notes after them.", "values": {"magnetic_order": "ferromagnetic", "kind_of_order_is_decided_in_this_method": true, "net_moment_μB_per_formula_unit": 26.04, "magnetisation_T": 1.08, "site_moments_μB": {"Co1": 2.12, "Co2": 0.92, "Co3": 1.59, "Al": -0.06, "B": -0.1}, "spin_polarisation_at_fermi_level_percent": -56, "list_of_orders": [{"order": "parallel spins", "energy_meV_per_magnetic_atom": 0}, {"order": "spins opposed in none of the Co3–Co3 pairs at 2.32 Å, none of the Co2–Co2 pairs at 2.44 Å and all of the Co1–Co3 pairs at 2.51 Å", "energy_meV_per_magnetic_atom": 26}, {"order": "spins opposed in 2/3 of the Co3–Co3 pairs at 2.32 Å, none of the Co2–Co2 pairs at 2.44 Å and none of the Co1–Co3 pairs at 2.51 Å", "energy_meV_per_magnetic_atom": 65}]}, "structure": {"cell": {"a": 10.385}, "sites": [["Co", "4a", 0, 0, 0], ["Co", "32f", 0.3824, 0.3824, 0.3824], ["Co", "48h", 0, 0.1711, 0.1711], ["Al", "8c", 0.25, 0.25, 0.25], ["B", "24e", 0.276, 0, 0]], "relaxed_in": "r²SCAN", "starting_structure": "a calculated one from the Open Quantum Materials Database"}, "ground_state": {"method": "r²SCAN", "program": "dft", "energy_above_hull_meV_per_atom": 32}, "notes_on_the_results": {"notes": ["By their coarse meshes of k-points, the list's energies can be several meV off.", "The polarisation is averaged over about 0.1 eV, and is negative since it favours the minority spin.", "This is the lowest state found from 11 collinear starts. The list's distances and energies, per Co, are from rougher runs with fewer k-points, on the structure relaxed from parallel spins. With the two compared states relaxed and with the full k-points, the best other state lies 26 meV per Co higher. The list leaves out further states, from +77 up."]}}